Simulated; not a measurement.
{"formula": "Tl2PbVCl6", "space_group": "P-1", "property": "magnetic ordering temperature, exchange couplings and magnons", "method": {"name": "r²SCAN+U+rVV10 (U = 1 eV on V) fit to collinear orders' energies, with a classical Monte Carlo", "program": "The DFT code and UppASD 6.0.2", "known_error": "On oxides and fluorides with a U it was mostly too low, and came within a quarter of the measured ordering temperature for 7 of 9 in our first test but only 1 of 11 in a second, where it gave 0.1 to 2 times the measured one, and it was far too high for a ferromagnetic iodide."}, "notes": ["These values belong to the calculated collinear order, which may well not be the real one, and another order would have others.", "The couplings are from the energies of collinear orders, with the relaxed crystal held. 18 runs were made, in cells of up to 40 atoms. The k-meshes have 12 to 24 points.", "The Curie–Weiss temperature is much rougher than an ordering temperature, and can have the wrong sign where couplings compete.", "With the same couplings, quantum spins S would have mean-field and Curie–Weiss temperatures (S + 1)/S times as large as these classical ones.", "With a U the couplings and magnons may still be too strong. Classical spins order too low, which can hide that in the temperature.", "The values leave out spin–orbit coupling.", "The remaining notes are on the crystal's structure and ground state.", "In our tests on five chlorides and bromides, the gap in r²SCAN with a U was up to 1.5 eV too narrow.", "With spin–orbit coupling a gap in r²SCAN+U+rVV10 is usually too narrow, so it needn't be nearer the real one than the gap without.", "r²SCAN+U+rVV10 can choose the wrong magnetic order, or give one to a crystal that really has none."], "caution": "Some of these results are doubtful; see the notes after them.", "values": {"neel_temperature_K": null}, "structure": {"cell": {"a": 7.148, "b": 7.296, "c": 7.256, "alpha": 62.47, "beta": 60.59, "gamma": 62.64}, "sites": [["Tl", "2i", 0.2425, 0.2709, 0.2571], ["Pb", "1a", 0, 0, 0], ["V", "1h", 0.5, 0.5, 0.5], ["Cl", "2i", 0.2153, 0.6938, 0.3154], ["Cl", "2i", 0.2198, 0.6579, 0.8076], ["Cl", "2i", 0.3601, 0.1794, 0.6971]], "relaxed_in": "r²SCAN+U+rVV10 (U = 1 eV on V)", "starting_structure": "a calculated one from the Alexandria database"}, "ground_state": {"method": "r²SCAN+U+rVV10", "program": "dft", "energy_above_hull_meV_per_atom": 46, "magnetic_order": "antiferromagnetic", "kind_of_order_is_decided_in_this_method": false}, "notes_on_the_results": {"notes": ["The fit is too poor for any of the figures below to be given as a value. Such a misfit comes from couplings of more than two spins, from orbitals that are filled differently in different orders, or from longer couplings than could be fitted.", "They are fitted to E = −Σ J e·e over pairs of unit vectors, so a positive J favours parallel spins. There are 6 couplings, out to 7.5 Å, which take in those of longer bonds. Of the couplings, 2 are too small to tell from none, and taken as none. The fit misses the energies by 0.06 meV per spin, where those energies span 0.38 meV per spin. The spins are V 3.0 μB, by the orders' net moments.", "The chief couplings in meV, each with the first atom's number of such neighbours and how their spins lie: V–V +0.08 (2 at 7.15 Å, parallel), −0.07 (2 at 7.27 Å, opposed), −0.08 (2 at 7.30 Å, parallel), −0.07 (2 at 7.55 Å, opposed).", "All of one atom's couplings add up to: V +0.26 meV. In such a sum each counts as positive where it favours this order. In the model, parallel spins lie 0.27 meV per spin above this order, with the structure held.", "Cooled in UppASD, the model ends in a spiral or canted state, 0.08 meV per spin below this order. That gain is 38.4% of the cooled state's energy. In that state the V–V pairs at 7.27 Å that are opposed in this order have a mean cosine of −0.62, and the V–V pairs at 7.30 Å that are parallel in this order have a mean cosine of −0.81. The gain is under twice what the fit misses its own energies by, so it doesn't show which state is really lower.", "In a classical Monte Carlo (UppASD) the cooled state orders at 0.99 K, against 1.6 K in mean field. That state isn't the collinear order that was calculated. The Curie–Weiss temperature is −1.1 K for these classical spins.", "The remaining notes are on the crystal's structure and ground state.", "The magnetic order is undecided, since the lowest states are too close to rank with confidence. The spins lie 7.1 Å or more apart and hardly couple, so they would be paramagnetic at all but the lowest temperatures.", "The gap depends on the order: in r²SCAN+U+rVV10 and on the same k-points, another state, with a net moment of 3.0 μB per formula unit, has a gap that is 0.16 eV narrower."]}, "run_times": {"this_property": ["r²SCAN+U+rVV10 single point, 18 runs (spin-polarised): from 8 s (20 atoms, 18 k-points) to 26 s (40 atoms, 12 k-points) on 16 vCPUs (Intel Xeon), summing to 4.8 min.", "UppASD, classical Heisenberg Monte Carlo temperature scan with the model's ground state (2 spins and 8 couplings per cell, supercells of some thousands of spins): 36 s on 16 vCPUs (AMD EPYC).", "Together these used 86 vCPU-minutes."]}}